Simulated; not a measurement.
{"formula": "SrMnNb2N4", "space_group": "Cmcm", "property": "relaxed structure and formation energy", "method": {"name": "r²SCAN", "program": "dft", "known_error": "On magnetic metals in our tests, it missed measured formation enthalpies by 0.08 eV per atom and volumes by 2% on average. Its competing phases and elements may have used any of our builds. Put on one zero, their energies agreed within 0.13 meV per atom in nine of ten, but about one magnetic run in fifty ended in another state."}, "notes": ["A learned potential took the relaxation's first steps, and DFT finished it. No distortion of lower symmetry was looked for, except any that an order of spins or orbitals brings, so the crystal may be unstable against one.", "The hull is built from a list of measured and predicted phases of these elements, in the same method. Most of those were relaxed by a learned potential and then loosely by DFT, which in a few left the potential's cell as it was.", "In our tests the cohesive energies of 22 transition metals missed by 0.4 eV per atom on average, and a compound carries its elements' errors in proportion.", "A label such as N1 counts that element's sites, in the structure's order.", "Our list of phases has no other structure of this formula, so none was compared.", "r²SCAN can give a metal moments that are too large, or that the real one lacks, and can choose the wrong order."], "caution": "Some of these results are doubtful; see the notes after them.", "structure": {"cell": {"a": 3.204, "b": 10.977, "c": 10.956}, "sites": [["Sr", "4c", 0, 0.0993, 0.25], ["Mn", "4c", 0, 0.8305, 0.25], ["Nb", "8f", 0, 0.3698, 0.0458], ["N", "4a", 0, 0, 0], ["N", "4c", 0, 0.4262, 0.25], ["N", "8f", 0, 0.2698, 0.6077]], "relaxed_in": "r²SCAN", "before_relaxation": {"source": "a calculated one from the Alexandria database", "space_group": "Cmcm", "cell": {"a": 3.199, "b": 10.995, "c": 10.931}, "sites": [["Sr", "4c", 0, 0.1015, 0.25], ["Mn", "4c", 0, 0.8355, 0.25], ["Nb", "8f", 0, 0.3687, 0.0445], ["N", "4a", 0, 0, 0], ["N", "4c", 0, 0.42, 0.25], ["N", "8f", 0, 0.2674, 0.6131]]}}, "values": {"formation_energy_eV_per_atom": -1.056, "energy_above_hull_meV_per_atom": 83, "cohesive_energy_eV_per_atom": 5.69, "band_gap_eV": 0.0, "states_at_fermi_level_per_eV_per_atom": 0.09, "unenhanced_sommerfeld_coefficient_mJ_per_K2_per_mol_of_atoms": 0.22, "density_g_per_cm3": 6.63, "volume_Å3_per_atom": 12.04, "magnetic_order": "antiferromagnetic", "kind_of_order_is_decided_in_this_method": true, "net_moment_μB_per_formula_unit": 0.0, "dimensions_of_bonding": 3, "is_polar": false, "nearest_neighbours_Å": {"Mn–N": 1.91, "Nb–N": 2.01, "Sr–N": 2.48}, "neighbours": {"Sr": "8 N (2 at 2.48, 4 at 2.66 and 2 at 2.95 Å) and 3 Mn (1 at 2.95 and 2 at 3.00 Å)", "Mn": "4 N (2 at 1.91 and 2 at 1.92 Å) and 4 Nb at 2.79 Å [MnN₄ tetrahedron]", "Nb": "6 N (1 at 2.01, 2 at 2.20 and 3 at 2.32 Å), 2 Mn at 2.79 Å and 5 Nb (1 at 3.03, 2 at 3.20 and 2 at 3.24 Å) [NbN₆ octahedron, uneven bonds, angles 83 to 99°]", "N1": "4 Nb at 2.20 Å and 2 Sr at 2.95 Å", "N2": "2 Mn at 1.92 Å (113° apart), 2 Nb at 2.32 Å and 2 Sr at 2.48 Å", "N3": "1 Mn at 1.91 Å, 3 Nb (1 at 2.01 and 2 at 2.32 Å) and 2 Sr at 2.66 Å"}, "shortest_distances_of_other_pairs_Å": {"Sr–Sr": 3.2, "Mn–Mn": 3.2, "Sr–Nb": 3.63}, "lowest_mixture_of_other_formulas": [{"formula": "Nb5N6", "space_group": "P6_3/mcm", "share_of_atoms": 0.412, "formation_energy_eV_per_atom": -1.285, "structure_is_from": "the Materials Project"}, {"formula": "Sr2NbN3", "space_group": "C2/c", "share_of_atoms": 0.375, "formation_energy_eV_per_atom": -1.292, "structure_is_from": "the Materials Project"}, {"formula": "Mn3N2", "space_group": "I4/mmm", "share_of_atoms": 0.188, "formation_energy_eV_per_atom": -0.585, "structure_is_from": "the Materials Project"}, {"formula": "MnN", "space_group": "Fm-3m", "share_of_atoms": 0.025, "formation_energy_eV_per_atom": -0.587, "structure_is_from": "the Materials Project"}], "energy_above_that_mixture_meV_per_atom": 83}, "notes_on_the_results": {"notes": ["The states at the Fermi level are averaged over about 0.1 eV. Its bands overlap so little that this average may be what gives it most of them, so they and the Sommerfeld coefficient are only rough.", "Through its 8 N, Sr shares faces with 2 Sr, edges with 3 Mn and 10 Nb, and corners with 2 Sr, 2 Mn and 4 Nb. Through its 4 N, Mn shares edges with 3 Sr and 4 Nb, and corners with 2 Sr, 2 Mn (Mn–N–Mn 113°) and 2 Nb. Through its 6 N, Nb shares edges with 5 Sr, 2 Mn and 5 Nb, and corners with 2 Sr, 1 Mn and 3 Nb (Nb–N–Nb 149 to 180°).", "The formation energy is relative to fcc Sr (ferromagnetic in r²SCAN, unlike the real metal; the moments lower that metal by about 8 meV per Sr atom), antiferromagnetic δ-Mn (lower in r²SCAN than its usual form), bcc Nb and N₂ molecules.", "In its magnetic order, a distortion strains the crystal by up to 0.4% and shifts atoms by up to 0.08 Å, which is averaged out in the structure that is given.", "It has no gap, as the valence and conduction bands overlap, by at least 0.07 eV.", "Its bands, in r²SCAN, touch or overlap only slightly, and that functional can close a real gap."]}, "run_times": {"relaxation_and_ground_state": ["The learned potential PET-OMat, first guess at the structure, which DFT may not use (16 atoms): 9 s on 4 vCPUs (Intel Xeon).", "r²SCAN single point, 2 runs (16 atoms): 23 s (192 k-points, light settings) and 33 s (80 k-points, spin-polarised) on 4 vCPUs (Intel Xeon).", "r²SCAN single point, 21 runs (spin-polarised): from 17 s (16 atoms, 192 k-points, light settings) to 2.8 min (32 atoms, 240 k-points) on 16 vCPUs (Intel Xeon), summing to 16 min.", "r²SCAN relaxation, 4 runs (spin-polarised): from 26 s (16 atoms, 192 k-points, 6 steps) to 75 s (32 atoms, 108 k-points, 7 steps) on 16 vCPUs (Intel Xeon), summing to 3.3 min.", "r²SCAN single point with band energies, 3 runs (32 atoms, 240 k-points, spin-polarised): from 76 s (bands at 58 k-points) to 3.1 min (bands at 201 k-points) on 16 vCPUs (Intel Xeon), summing to 6.5 min.", "Together these used 7.1 vCPU-hours."]}}